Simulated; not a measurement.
{"series": "Ions by the loss of O from RuOBrₙ, in the gas", "what_changes": "the number of Br ligands, n", "about": "These values are gathered from the members' own records, and the series may have further members that aren't given here. A pair of members is compared in the methods that have both. The methods disagree on it if two put it in opposite orders, each by more than any stated margin, and it's otherwise too close to tell if one is within that margin. Signs are counted likewise. A percentage is null where the mean size is within the margin. Agreement between methods doesn't show that they're right.", "quantities": [{"quantity": "the threshold at 0 K of dissociative attachment, with the electron on what is lost, in eV", "methods_and_checks": ["A threshold is the least energy that an electron has to bring for the parts at rest, with no barrier or resonance calculated, and a negative one means that the step gives out energy. Single points in PySCF, in a triple-zeta basis with diffuse functions (quadruple zeta for CCSD(T)), on ωB97X-D3(BJ) structures, with a shared spin–orbit shift and, unless the value is vertical, zero-point energy. A member may never have been made. Each ion has the lowest form that any start reached. Other isomers weren't searched for, and may lie lower. Thresholds of attachment aren't checked against measurements."], "members": [{"member": "e⁻ + RuO → Ru + O⁻", "note": "One determinant may give only part of the spin–orbit lowering of the free Ru, so thresholds that produce it may be too high.", "ωB97M-V": 3.19, "PBE0-D3(BJ)": 3.3, "r²SCAN-D4": 3.75, "B2GP-PLYP-D3(BJ)": 3.58, "CCSD(T)": 3.45}, {"member": "e⁻ + RuOBr → RuBr + O⁻", "note": "The methods disagree on the spin of RuOBr: the doublet is lower in ωB97M-V, by up to 0.02 eV. The relaxed RuOBr is taken as the quartet in every method. ωB97M-V is 0.51 eV from CCSD(T) for this value, so the main value is unsure.", "ωB97M-V": 2.85, "PBE0-D3(BJ)": 3.16, "r²SCAN-D4": 3.66, "B2GP-PLYP-D3(BJ)": 3.44, "CCSD(T)": 3.36}, {"member": "e⁻ + RuOBr2 → RuBr2 + O⁻", "note": "The methods disagree on the spin of RuOBr2: the triplet is lower in r²SCAN-D4, by up to 0.03 eV. The relaxed RuOBr2 is taken as the singlet in every method. ωB97M-V is 0.44 eV from CCSD(T) for this value, so the main value is unsure. Its own record has more doubts.", "ωB97M-V": 2.62, "PBE0-D3(BJ)": 2.74, "r²SCAN-D4": 3.17, "B2GP-PLYP-D3(BJ)": 3.46, "CCSD(T)": 3.06}, {"member": "e⁻ + RuOBr3 → RuBr3 + O⁻", "note": "ωB97M-V is 0.44 eV from CCSD(T) for this value, so the main value is unsure. CCSD(T) is unsure, since its triples move it by 0.74 eV for this value.", "ωB97M-V": 2.51, "PBE0-D3(BJ)": 2.72, "r²SCAN-D4": 3.09, "B2GP-PLYP-D3(BJ)": 3.37, "CCSD(T)": 2.96}, {"member": "e⁻ + RuOBr4 → RuBr4 + O⁻", "note": "ωB97M-V is 0.60 eV from CCSD(T) for this value, so the main value is unsure. CCSD(T) is unsure, since its triples move it by 0.69 eV for this value.", "ωB97M-V": 1.54, "PBE0-D3(BJ)": 1.78, "r²SCAN-D4": 2.15, "B2GP-PLYP-D3(BJ)": 2.5, "CCSD(T)": 2.14}], "agreement": {"margin": 0.05, "all methods": {"on_each_member's_sign": {"agree": 5, "disagree": 0}, "on_each_pair's_order": {"agree": 8, "disagree": 0, "too_close_to_tell": 2}}, "PBE0-D3(BJ) against ωB97M-V": {"on_each_member's_sign": {"agree": 5, "disagree": 0}, "on_each_pair's_order": {"agree": 9, "disagree": 0, "too_close_to_tell": 1}, "mean_difference": 0.198, "mean_absolute_difference_as_percent_of_the_mean_size": 7.8, "mean_absolute_difference_in_changes_between_members_as_percent_of_their_mean_size": 14.3}, "r²SCAN-D4 against ωB97M-V": {"on_each_member's_sign": {"agree": 5, "disagree": 0}, "on_each_pair's_order": {"agree": 10, "disagree": 0}, "mean_difference": 0.622, "mean_absolute_difference_as_percent_of_the_mean_size": 24.5, "mean_absolute_difference_in_changes_between_members_as_percent_of_their_mean_size": 15.7}, "B2GP-PLYP-D3(BJ) against ωB97M-V": {"on_each_member's_sign": {"agree": 5, "disagree": 0}, "on_each_pair's_order": {"agree": 9, "disagree": 0, "too_close_to_tell": 1}, "mean_difference": 0.728, "mean_absolute_difference_as_percent_of_the_mean_size": 28.6, "mean_absolute_difference_in_changes_between_members_as_percent_of_their_mean_size": 38.7}, "CCSD(T) against ωB97M-V": {"on_each_member's_sign": {"agree": 5, "disagree": 0}, "on_each_pair's_order": {"agree": 10, "disagree": 0}, "mean_difference": 0.452, "mean_absolute_difference_as_percent_of_the_mean_size": 17.8, "mean_absolute_difference_in_changes_between_members_as_percent_of_their_mean_size": 20.6}}}, {"quantity": "the threshold at 0 K of dissociative ionisation, in eV", "methods_and_checks": ["A threshold is the least energy that an electron has to bring for the parts at rest, with no barrier or resonance calculated, and a negative one means that the step gives out energy. Single points in PySCF, in a triple-zeta basis with diffuse functions (quadruple zeta for CCSD(T)), on ωB97X-D3(BJ) structures, with a shared spin–orbit shift and, unless the value is vertical, zero-point energy. A member may never have been made. Each ion has the lowest form that any start reached. Other isomers weren't searched for, and may lie lower. The check that follows covers only the members that are marked as within it. On 16 measured thresholds of dissociative ionisation (of halomethanes, three hydrides and three carbonyls), ωB97M-V is off by a mean of 0.25 eV (2.1%), which passes the limit of 3% that was set beforehand, as do its trends."], "members": [{"member": "e⁻ + RuO → Ru⁺ + O + 2 e⁻", "note": "ωB97M-V is 0.51 eV from CCSD(T) for this value, so the main value is unsure. CCSD(T) is unsure, since its triples move it by 0.78 eV for this value. Its own record has more doubts.", "ωB97M-V": 11.54, "PBE0-D3(BJ)": 11.98, "r²SCAN-D4": 12.75, "B2GP-PLYP-D3(BJ)": 12.1, "CCSD(T)": 12.05}, {"member": "e⁻ + RuOBr → RuBr⁺ + O + 2 e⁻", "note": "The methods disagree on the spin of RuOBr: the doublet is lower in ωB97M-V, by up to 0.02 eV. The relaxed RuOBr is taken as the quartet in every method. CCSD(T) is unsure, since its triples move it by 0.65 eV for this value.", "ωB97M-V": 12.55, "PBE0-D3(BJ)": 12.59, "r²SCAN-D4": 13.1, "B2GP-PLYP-D3(BJ)": 12.91, "CCSD(T)": 12.8}, {"member": "e⁻ + RuOBr2 → RuBr2⁺ + O + 2 e⁻", "note": "The methods disagree on the spin of RuOBr2: the triplet is lower in r²SCAN-D4, by up to 0.03 eV. The relaxed RuOBr2 is taken as the singlet in every method. The methods disagree on the spin of RuBr2⁺: the sextet is lower in r²SCAN-D4, by up to 0.02 eV. The relaxed RuBr2⁺ is taken as the quartet in every method. Its own record has more doubts.", "ωB97M-V": 13.5, "PBE0-D3(BJ)": 13.36, "r²SCAN-D4": 13.69, "B2GP-PLYP-D3(BJ)": 14.04, "CCSD(T)": 13.79}, {"member": "e⁻ + RuOBr3 → RuBr3⁺ + O + 2 e⁻", "note": "The methods disagree on the spin of RuBr3⁺: the quintet is lower in PBE0-D3(BJ), by up to 0.02 eV. The relaxed RuBr3⁺ is taken as the triplet in every method.", "ωB97M-V": 13.28, "PBE0-D3(BJ)": 13.15, "r²SCAN-D4": 13.44, "B2GP-PLYP-D3(BJ)": 13.58, "CCSD(T)": 13.45}, {"member": "e⁻ + RuOBr4 → RuBr4⁺ + O + 2 e⁻", "ωB97M-V": 12.29, "PBE0-D3(BJ)": 12.05, "r²SCAN-D4": 12.29, "B2GP-PLYP-D3(BJ)": 12.56, "CCSD(T)": 12.55}], "agreement": {"margin": 0.05, "all methods": {"on_each_member's_sign": {"agree": 5, "disagree": 0}, "on_each_pair's_order": {"agree": 9, "disagree": 1}}, "PBE0-D3(BJ) against ωB97M-V": {"on_each_member's_sign": {"agree": 5, "disagree": 0}, "on_each_pair's_order": {"agree": 10, "disagree": 0}, "mean_difference": -0.006, "mean_absolute_difference_as_percent_of_the_mean_size": 1.6, "mean_absolute_difference_in_changes_between_members_as_percent_of_their_mean_size": 31.4}, "r²SCAN-D4 against ωB97M-V": {"on_each_member's_sign": {"agree": 5, "disagree": 0}, "on_each_pair's_order": {"agree": 9, "disagree": 1}, "mean_difference": 0.422, "mean_absolute_difference_as_percent_of_the_mean_size": 3.3, "mean_absolute_difference_in_changes_between_members_as_percent_of_their_mean_size": 57.2}, "B2GP-PLYP-D3(BJ) against ωB97M-V": {"on_each_member's_sign": {"agree": 5, "disagree": 0}, "on_each_pair's_order": {"agree": 10, "disagree": 0}, "mean_difference": 0.406, "mean_absolute_difference_as_percent_of_the_mean_size": 3.2, "mean_absolute_difference_in_changes_between_members_as_percent_of_their_mean_size": 16.7}, "CCSD(T) against ωB97M-V": {"on_each_member's_sign": {"agree": 5, "disagree": 0}, "on_each_pair's_order": {"agree": 10, "disagree": 0}, "mean_difference": 0.296, "mean_absolute_difference_as_percent_of_the_mean_size": 2.3, "mean_absolute_difference_in_changes_between_members_as_percent_of_their_mean_size": 14.7}}}, {"quantity": "the threshold at 0 K of dissociative attachment, with the electron on what remains, in eV", "methods_and_checks": ["A threshold is the least energy that an electron has to bring for the parts at rest, with no barrier or resonance calculated, and a negative one means that the step gives out energy. Single points in PySCF, in a triple-zeta basis with diffuse functions (quadruple zeta for CCSD(T)), on ωB97X-D3(BJ) structures, with a shared spin–orbit shift and, unless the value is vertical, zero-point energy. A member may never have been made. Each ion has the lowest form that any start reached. Other isomers weren't searched for, and may lie lower. Thresholds of attachment aren't checked against measurements."], "members": [{"member": "e⁻ + RuO → Ru⁻ + O", "note": "One determinant may give only part of the spin–orbit lowering of the free Ru⁻, so thresholds that produce it may be too high.", "ωB97M-V": 3.71, "PBE0-D3(BJ)": 3.89, "r²SCAN-D4": 4.4, "B2GP-PLYP-D3(BJ)": 4.09, "CCSD(T)": 3.81}, {"member": "e⁻ + RuOBr → RuBr⁻ + O", "note": "The methods disagree on the spin of RuOBr: the doublet is lower in ωB97M-V, by up to 0.02 eV. The relaxed RuOBr is taken as the quartet in every method. CCSD(T) is unsure, since its triples move it by 0.65 eV for this value.", "ωB97M-V": 3.04, "PBE0-D3(BJ)": 3.17, "r²SCAN-D4": 3.62, "B2GP-PLYP-D3(BJ)": 3.41, "CCSD(T)": 3.17}, {"member": "e⁻ + RuOBr2 → RuBr2⁻ + O", "note": "The methods disagree on the spin of RuOBr2: the triplet is lower in r²SCAN-D4, by up to 0.03 eV. The relaxed RuOBr2 is taken as the singlet in every method. ωB97M-V is 0.46 eV from CCSD(T) for this value, so the main value is unsure. Its own record has more doubts.", "ωB97M-V": 1.19, "PBE0-D3(BJ)": 1.5, "r²SCAN-D4": 2.09, "B2GP-PLYP-D3(BJ)": 2.03, "CCSD(T)": 1.65}, {"member": "e⁻ + RuOBr3 → RuBr3⁻ + O", "note": "ωB97M-V is 0.46 eV from CCSD(T) for this value, so the main value is unsure. CCSD(T) is unsure, since its triples move it by 1.28 eV for this value.", "ωB97M-V": 0.03, "PBE0-D3(BJ)": 0.43, "r²SCAN-D4": 1.14, "B2GP-PLYP-D3(BJ)": 1.09, "CCSD(T)": 0.49}, {"member": "e⁻ + RuOBr4 → RuBr4⁻ + O", "note": "The methods disagree on the spin of RuBr4⁻: the sextet is lower in r²SCAN-D4, by up to 0.05 eV. The relaxed RuBr4⁻ is taken as the quartet in every method. ωB97M-V is 0.63 eV from CCSD(T) for this value, so the main value is unsure. Its own record has more doubts.", "ωB97M-V": -1.06, "PBE0-D3(BJ)": -0.75, "r²SCAN-D4": -0.11, "B2GP-PLYP-D3(BJ)": 0.35, "CCSD(T)": -0.42}], "agreement": {"margin": 0.05, "all methods": {"on_each_member's_sign": {"agree": 3, "disagree": 1, "too_close_to_tell": 1}, "on_each_pair's_order": {"agree": 10, "disagree": 0}}, "PBE0-D3(BJ) against ωB97M-V": {"on_each_member's_sign": {"agree": 4, "disagree": 0, "too_close_to_tell": 1}, "on_each_pair's_order": {"agree": 10, "disagree": 0}, "mean_difference": 0.266, "mean_absolute_difference_as_percent_of_the_mean_size": 14.7, "mean_absolute_difference_in_changes_between_members_as_percent_of_their_mean_size": 5.3}, "r²SCAN-D4 against ωB97M-V": {"on_each_member's_sign": {"agree": 4, "disagree": 0, "too_close_to_tell": 1}, "on_each_pair's_order": {"agree": 10, "disagree": 0}, "mean_difference": 0.846, "mean_absolute_difference_as_percent_of_the_mean_size": 46.8, "mean_absolute_difference_in_changes_between_members_as_percent_of_their_mean_size": 10.5}, "B2GP-PLYP-D3(BJ) against ωB97M-V": {"on_each_member's_sign": {"agree": 3, "disagree": 1, "too_close_to_tell": 1}, "on_each_pair's_order": {"agree": 10, "disagree": 0}, "mean_difference": 0.812, "mean_absolute_difference_as_percent_of_the_mean_size": 45.0, "mean_absolute_difference_in_changes_between_members_as_percent_of_their_mean_size": 22.0}, "CCSD(T) against ωB97M-V": {"on_each_member's_sign": {"agree": 4, "disagree": 0, "too_close_to_tell": 1}, "on_each_pair's_order": {"agree": 10, "disagree": 0}, "mean_difference": 0.358, "mean_absolute_difference_as_percent_of_the_mean_size": 19.8, "mean_absolute_difference_in_changes_between_members_as_percent_of_their_mean_size": 11.2}}}]}